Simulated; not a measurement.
{"formula": "BaAu2GaSn", "space_group": "I-4m2", "property": "relaxed structure and formation energy", "method": {"name": "r²SCAN", "program": "our DFT code", "known_error": "On alloys and other crystals with few anions or none in our tests, it missed measured formation enthalpies by 0.05 eV per atom and volumes by 1.5% on average. Its competing phases and elements may have used any of our builds. Put on one zero, their energies agreed within 0.13 meV per atom in nine of ten, but about one magnetic run in fifty ended in another state."}, "notes": ["A learned potential took the relaxation's first steps, and DFT finished it. No distortion of lower symmetry was looked for, except any that an order of spins or orbitals brings, so the crystal may be unstable against one.", "The values with spin–orbit coupling rest on a further run, with no atom moved. All the others leave it out. In our tests on six compounds, our DFT code and VASP differed by 0.01 eV per atom on average in the coupling's effect on the formation energy.", "The hull is built from a list of measured and predicted phases of these elements, in the same method. Most of those were relaxed by a learned potential and then loosely by DFT, which in a few left the potential's cell as it was.", "In our tests the cohesive energies of 22 transition metals missed by 0.4 eV per atom on average, and a compound carries its elements' errors in proportion.", "The states at the Fermi level are averaged over about 0.1 eV.", "The formation energy is relative to bcc Ba, fcc Au, α-Ga and grey Sn.", "r²SCAN puts grey tin, the reference for Sn, about 0.1 eV per atom too far below white tin, the metal (against the real difference in Mehl et al., arXiv:2010.07168). So a metal's formation energy can be about 0.1 eV too high for each Sn atom, as our fit to measured intermetallics also finds, with a wide scatter. That changes its energy above the hull only where elemental Sn is a competing phase."], "values": {"formation_energy_eV_per_atom": -0.591, "energy_above_hull_meV_per_atom": 43, "cohesive_energy_eV_per_atom": 3.59, "band_gap_eV": 0.0, "states_at_fermi_level_per_eV_per_atom": 0.46, "unenhanced_sommerfeld_coefficient_mJ_per_K2_per_mol_of_atoms": 1.09, "density_g_per_cm3": 9.61, "volume_Å3_per_atom": 24.88, "magnetic_order": "none", "formation_energy_with_spin_orbit_eV_per_atom": -0.604, "band_gap_with_spin_orbit_eV": 0.0, "states_at_fermi_level_with_spin_orbit_per_eV_per_atom": 0.44, "dimensions_of_bonding": 3, "is_polar": false, "nearest_neighbours_Å": {"Au–Ga": 2.74, "Au–Sn": 2.74, "Ba–Au": 3.6}, "neighbours": {"Ba": "8 Au at 3.60 Å, 4 Ga at 3.68 Å and 4 Sn at 3.68 Å", "Au": "2 Ga at 2.74 Å, 2 Sn at 2.74 Å, 1 Au at 2.84 Å and 4 Ba at 3.60 Å", "Ga": "4 Au at 2.74 Å, 4 Sn at 3.31 Å and 4 Ba at 3.68 Å [distorted cuboctahedron]", "Sn": "4 Au at 2.74 Å, 4 Ga at 3.31 Å and 4 Ba at 3.68 Å"}, "lowest_mixture_of_other_formulas": [{"formula": "BaAu2Ga2", "space_group": "P4/nmm", "share_of_atoms": 0.5, "formation_energy_eV_per_atom": -0.625, "structure_is_by_analogy": true}, {"formula": "BaAu2Sn2", "space_group": "P4/nmm", "share_of_atoms": 0.5, "formation_energy_eV_per_atom": -0.641}], "energy_above_that_mixture_meV_per_atom": 43}, "structure": {"cell": {"a": 4.68, "c": 11.361}, "sites": [["Ba", "2a", 0, 0, 0], ["Au", "4e", 0, 0, 0.3748], ["Ga", "2c", 0, 0.5, 0.25], ["Sn", "2d", 0, 0.5, 0.75]], "relaxed_in": "r²SCAN", "before_relaxation": {"source": "a calculated one from the Alexandria database", "space_group": "I-4m2", "cell": {"a": 4.683, "c": 11.737}, "sites": [["Ba", "2a", 0, 0, 0], ["Au", "4e", 0, 0, 0.3777], ["Ga", "2c", 0, 0.5, 0.25], ["Sn", "2d", 0, 0.5, 0.75]]}}, "notes_on_the_results": {"notes": ["Another structure of this formula, one from OQMD in space group P4/nmm, lies 41 meV per atom below the crystal. That structure has a formation energy of −0.631 eV per atom and 24.6 Å³ per atom, and is listed with 10 atoms in its primitive cell. On its own mesh of k-points, that structure's gap is zero in r²SCAN.", "No lower state came from starting with parallel spins."]}, "run_times": {"relaxation_and_ground_state": ["The learned potential PET-MAD, first guess at the structure, which DFT may not use (5 atoms): 11 s on 4 vCPUs (Intel Xeon).", "Our DFT code, r²SCAN single point, 5 runs (5 atoms): from 7 s (75 k-points, spin-polarised) to 32 s (864 k-points) on 4 vCPUs (Intel Xeon), summing to 76 s.", "Our DFT code, r²SCAN relaxation (5 atoms, 288 k-points, 7 steps): 17 s on 4 vCPUs (Intel Xeon).", "Our DFT code, r²SCAN relaxation (5 atoms, 864 k-points, 6 steps): 18 s on 16 vCPUs (Intel Xeon).", "Our DFT code, r²SCAN single point with band energies (5 atoms, 400 k-points, bands at 153 k-points): 28 s on 4 vCPUs (Intel Xeon).", "Our DFT code, r²SCAN single point with density of states (5 atoms, 147 k-points, 1,176-point k-mesh for the density of states): 27 s on 4 vCPUs (Intel Xeon).", "Our DFT code, r²SCAN+SOC single point with density of states (5 atoms, 147 k-points, 1,176-point k-mesh for the density of states): 32 s on 16 vCPUs (Intel Xeon).", "Together these used 24 vCPU-minutes."]}}